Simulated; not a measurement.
{"formula": "MgTi2O2(PO4)2", "space_group": "P2_1/c", "property": "Seebeck coefficient against doping and temperature", "of": {"carriers": "electrons"}, "method": {"name": "Boltzmann equation at a constant relaxation time, on r²SCAN's bands with spin–orbit coupling", "program": "The DFT code and BoltzTraP2 26.3.1", "known_error": "In our only tests with gaps over 1 eV in r²SCAN, on three oxides and TiCoSb, whose gaps reach 2.2 eV, it fell short of all 14 measured coefficients, typically by a third."}, "notes": ["BoltzTraP2 interpolated the bands from 85 k-points that symmetry leaves distinct, and misses further points near the edges by about 3 meV.", "Each mass is that of one parabolic band with as many electrons and the same conductivity or Seebeck coefficient.", "The values without an axis are for grains of all orientations side by side. In so low a symmetry the axes are the conductivity's principal ones, which are found anew at each doping and temperature.", "While one sign of carrier conducts, the coefficient depends on how the relaxation time changes with energy, and not on its length. The second set of values has scattering in proportion to the density of states, which in doped crystals missed measurements by more, nearly always falling short, and sometimes had the wrong sign.", "Doping only moves the Fermi level in the static crystal's bands, which is crude at 10²¹ per cm³. Phonon drag and polarons are left out, and whether the crystal can be so doped or so heated isn't calculated.", "The remaining notes are on the crystal's structure and ground state.", "In a wide-gap oxide of Ti, V, Nb, Ta, Mo or W, the gap in r²SCAN is typically 0 to 15% below the measured edge of absorption, by our tests."], "caution": "Some of these results are doubtful; see the notes after them.", "values": {"net_doping_per_cm3": [1e+18, 1e+19, 1e+20, 1e+21], "seebeck_coefficient_microvolt_per_K": {"300 K": [-693, -495, -299, -119], "600 K": [-767, -569, -371, -175], "900 K": [-807, -608, -410, -213]}, "seebeck_coefficient_with_scattering_by_density_of_states_microvolt_per_K": {"300 K": [-628, -430, -234, -56], "600 K": [-718, -520, -322, -130], "900 K": [-770, -572, -374, -180]}, "seebeck_coefficient_by_axis_microvolt_per_K": {"best conducting": {"300 K": [-703, -505, -309, -129], "600 K": [-772, -574, -375, -179], "900 K": [-803, -604, -406, -207]}, "second": {"300 K": [-681, -483, -287, -102], "600 K": [-751, -553, -355, -158], "900 K": [-793, -595, -396, -199]}, "third": {"300 K": [-699, -501, -306, -137], "600 K": [-798, -600, -403, -212], "900 K": [-855, -658, -460, -266]}}, "conductivity_over_relaxation_time_1e18_per_ohm_m_s": {"300 K": [0.0049, 0.049, 0.48, 3.7], "600 K": [0.0027, 0.027, 0.27, 2.3], "900 K": [0.0018, 0.018, 0.18, 1.6]}, "conductivity_over_relaxation_time_by_axis_1e18_per_ohm_m_s": {"best conducting": {"300 K": [0.0068, 0.068, 0.67, 5.5], "600 K": [0.004, 0.04, 0.39, 3.5], "900 K": [0.0027, 0.026, 0.26, 2.4]}, "second": {"300 K": [0.0064, 0.064, 0.62, 4.5], "600 K": [0.0031, 0.031, 0.31, 2.5], "900 K": [0.0019, 0.019, 0.19, 1.7]}, "third": {"300 K": [0.0015, 0.015, 0.14, 1.1], "600 K": [0.00095, 0.0095, 0.094, 0.85], "900 K": [0.00075, 0.0075, 0.074, 0.71]}}, "fermi_level_above_the_conduction_band_bottom_eV": {"300 K": [-0.15, -0.09, -0.03, 0.05], "600 K": [-0.37, -0.25, -0.13, 0.0], "900 K": [-0.61, -0.43, -0.25, -0.06]}, "conductivity_mass_in_electron_masses": {"300 K": [5.7, 5.8, 5.9, 7.6], "600 K": [10, 10, 11, 12], "900 K": [16, 16, 16, 18]}, "seebeck_mass_in_electron_masses": {"300 K": [4.7, 4.7, 4.7, 4.4], "600 K": [4.2, 4.2, 4.1, 3.9], "900 K": [3.8, 3.8, 3.8, 3.6]}, "highest_power_factor_over_relaxation_time_1e10_W_per_m_K2_s": {"300 K": 6.1, "600 K": 7.1, "900 K": 7.2}, "doping_at_that_power_factor_per_cm3": {"300 K": 5e+20, "600 K": 8e+20, "900 K": 1e+21}, "seebeck_coefficient_at_that_power_factor_microvolt_per_K": {"300 K": -175, "600 K": -191, "900 K": -213}, "gap_of_these_bands_eV": 3.69}, "structure": {"cell": {"a": 7.36, "b": 7.404, "c": 7.323, "beta": 119.47}, "sites": [["Mg", "2a", 0, 0, 0], ["Ti", "4e", 0.2665, 0.2225, 0.793], ["P", "4e", 0.2444, 0.6216, 0.9947], ["O", "4e", 0.0593, 0.7481, 0.4134], ["O", "4e", 0.2139, 0.0034, 0.3136], ["O", "4e", 0.2313, 0.1607, 1.0015], ["O", "4e", 0.2592, 0.5083, 0.1768], ["O", "4e", 0.443, 0.7336, 0.0716]], "relaxed_in": "r²SCAN", "starting_structure": "a calculated one from the Materials Project"}, "ground_state": {"method": "r²SCAN", "program": "dft", "energy_above_hull_meV_per_atom": 0, "magnetic_order": "none"}, "notes_on_the_results": {"notes": ["The electrons are so heavy that they may hop rather than move in bands, which the calculation assumes.", "The bands have a gap of 3.69 eV, against a gap of 3.69 eV without spin–orbit coupling.", "Within 0.3 eV of their bottom, the conduction bands have minima at Γ (one valley), at the zone-boundary point k = (0.5, 0, −0.5) (one valley, 0.07 eV higher), at the zone-boundary point k = (0.5, 0.5, 0) (one valley, 0.13 eV higher) and at the zone-boundary point k = (0.5, 0.5, −0.5) (one valley, 0.28 eV higher). Here k is in the reciprocal axes of the conventional cell. Valleys with a barrier of under 15 meV between them count as one.", "The highest power factor is sought among the dopings of 10¹⁷ to 10²¹ per cm³ that give the coefficient the carriers' own sign, and leave the Fermi level within 0.5 eV of the gap. At 900 K it is still rising at one of those limits."]}, "run_times": {"this_property": ["r²SCAN+SOC single point with band energies, 2 runs (30 atoms, 36 k-points): 36 s (bands at 39 k-points) and 68 s (bands at 86 k-points) on 16 vCPUs (AMD EPYC).", "BoltzTraP2, band interpolation and Boltzmann transport (30 atoms, 27 bands, 85 irreducible k-points): 5 s on 4 vCPUs (Intel Xeon).", "BoltzTraP2, band interpolation and search for valleys (30 atoms, 27 bands, 85 irreducible k-points): 2 s on 4 vCPUs (Intel Xeon).", "Together these used 28 vCPU-minutes."]}}